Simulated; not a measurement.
{"formula": "MgCrON", "space_group": "P4/mmm", "property": "orbital make-up of the electronic states", "method": {"name": "r²SCAN, with Löwdin's projections of the states", "program": "our DFT code", "known_error": "In our tests on 61 crystals, our DFT code and VASP agreed within 0.05 eV on a centre and 1 point on a share nine times in ten, but another choice of orbitals often changes a share by 10 to 60% of itself, and typically moves a centre by 0.1 eV, or by 0.3 for an early metal's d and 0.7 for a metal's p."}, "notes": ["Our DFT code projects the states on free atoms' orbitals, made orthogonal by Löwdin's method, and our own script averages over energy, so counts and shares are approximate.", "A shell's centre is the mean energy of the middle 80% of its filled states, over all its element's atoms, and its marks are the means around their 10% and 90% points. Its count includes its share of the bonds, so a formally empty shell has one too.", "What a shell has below the lowest energy that is counted, as in the 2s bands of N, O and F, is left out, so its count can be short.", "Energies are from the Fermi level, and states are counted down to −12 eV. A shell may have gaps between its marks, so its centre is a mean and needn't be a level. Weight in a distant band can pull a mark far out, and the centre too.", "Densities of states are of both spins, and are converged to about 5%, except beside narrow peaks and in dips. Those at the Fermi level are averaged over about 0.1 eV, so beside a steep edge they take in its tail.", "The rest of the states lies in shells that aren't named, such as most elements' outer s, or in no orbital, as between the atoms. Most metals' empty p shells aren't projected on, so their neighbours' counts and shares take in part of that weight.", "The remaining notes are on the crystal's structure and ground state.", "r²SCAN can give a metal moments that are too large, or that the real one lacks, and can choose the wrong order."], "caution": "The crystal's structure or ground state is in some doubt; see the notes after the results.", "values": {"filled_shells": {"Cr 3d": {"electrons_per_atom": 4.3, "centre_eV": -2.97, "lower_mark_eV": -6.4, "upper_mark_eV": -0.7}, "O 2p": {"electrons_per_atom": 5.1, "centre_eV": -5.94, "lower_mark_eV": -7.1, "upper_mark_eV": -3.0}, "N 2p": {"electrons_per_atom": 4.7, "centre_eV": -2.35, "lower_mark_eV": -4.9, "upper_mark_eV": -0.4}}, "states_at_the_fermi_level_per_eV_per_atom": 0.21, "mean_states_per_eV_per_atom_in_ranges_from_the_fermi_level": {"−1.5 to 0 eV": 0.39, "−0.3 to 0 eV": 0.44, "0 to 0.3 eV": 0.11, "0 to 1.5 eV": 0.14}, "shares_at_the_fermi_level_percent": {"Cr 3d": 46, "N 2p": 45, "O 2p": 5, "the rest": 4}, "states_at_the_fermi_level_per_eV_per_atom_of_its_element": {"Cr 3d": 0.38, "O 2p": 0.043, "N 2p": 0.37}}, "structure": {"cell": {"a": 3.017, "c": 4.058}, "sites": [["Mg", "1a", 0, 0, 0], ["Cr", "1d", 0.5, 0.5, 0.5], ["O", "1b", 0, 0, 0.5], ["N", "1c", 0.5, 0.5, 0]], "relaxed_in": "r²SCAN", "starting_structure": "a calculated one from the Open Quantum Materials Database"}, "ground_state": {"method": "r²SCAN", "program": "our DFT code", "energy_above_hull_meV_per_atom": 419, "magnetic_order": "antiferromagnetic"}, "notes_on_the_results": {"notes": ["Within 1.5 eV of the Fermi level the density of states, per eV and atom and averaged over about 0.1 eV, is highest (0.65) at −0.65 eV. It stays above half of that from −0.83 to −0.08 eV. Within 1.5 eV of the Fermi level it is lowest (0.098) at +0.15 eV.", "The remaining notes are on the crystal's structure and ground state.", "Without a U, r²SCAN may turn an insulating nitride with moments into a metal: in our tests HSE06 opened a gap of over 0.3 eV in 12 of 40 such metals."]}, "run_times": {"this_property": ["Our DFT code, r²SCAN single point with density of states (8 atoms, 10×10×10 k-mesh, 17×17×17 k-mesh for the density of states, spin-polarised): 14 s on 16 vCPUs (AMD EPYC)."]}}